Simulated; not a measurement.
{"formula": "Sc2Rh5ZnB2", "space_group": "P4/mbm", "property": "surface energy and work function", "of": {"face": "(2 1 0)", "terminations": ["Rh2B2, with Rh at 0.23 Å beneath it as cut", "Sc, with Sc at 0.62 Å and Rh3Zn at 0.73 Å beneath it as cut"]}, "method": {"name": "r²SCAN on a slab", "program": "dft", "known_error": "In our r²SCAN tests, work functions were 0.2 eV too low on average and up to 0.7 (37 faces of 16 crystals), and five elements' mean surface energies within 21% of measurement; compounds' are untested."}, "notes": ["The surface stress is rough: in our test on one face of a metal, it went from 0.8 to 1.9 N/m with the mesh and the thickness.", "The cut breaks 22.2 Sc–Rh (2.76 to 2.92 Å), 12.7 Rh–Rh (2.71 to 2.99 Å), 9.5 Rh–Zn (2.60 Å), 9.5 Sc–B (2.60 to 2.83 Å) and 6.3 Rh–B (2.17 to 2.25 Å) bonds per nm², for the two new faces together.", "The slab's two sides differ, so its energy and stress are their means, and any pair of numbers is in the order of the terminations.", "The slab is bare and stoichiometric. A learned potential (PET-OMat) chose its cut and starting positions, from which r²SCAN relaxed it, with its middle held. A reconstruction may have been missed, and no other thickness was tried."], "values": {"mean_surface_energy_J_per_m2": 2.24, "work_function_eV": [4.73, 4.08], "mean_tensile_surface_stress_averaged_over_directions_N_per_m": 1.5, "outer_atoms_move_out_from_slab_middle_A": [{"Rh": -0.14, "B": {"least": -0.4, "greatest": -0.24}}, {"Sc": -0.33}]}, "structure": {"cell": {"a": 9.277, "c": 3.038}, "sites": [["Sc", "4g", 0.1754, 0.6754, 0], ["Rh", "2c", 0, 0.5, 0.5], ["Rh", "8j", 0.0705, 0.2169, 0.5], ["Zn", "2a", 0, 0, 0], ["B", "4g", 0.374, 0.874, 0]], "relaxed_in": "r²SCAN", "starting_structure": "a calculated one from the Materials Cloud three-dimensional crystals database, as copied in the data set Massive Atomic Diversity", "slab": {"atoms": 60, "thickness_A": 12.4, "surface_cell": {"a": 3.04, "b": 20.75, "gamma": 90.0}}}, "ground_state": {"method": "r²SCAN", "program": "dft", "energy_above_hull_meV_per_atom": 0, "magnetic_order": "none"}, "notes_on_the_results": {"notes": ["Another cut of this face gives 2.24 J/m², as the mean of its two sides."]}, "run_times": {"this_property": ["The learned potential PET-OMat, first guess at the structure, which DFT may not use (20 atoms): 8 s on 4 vCPUs (Intel Xeon).", "The learned potential PET-OMat, screening and relaxations of candidate slabs, 3 runs (at most 112 atoms): from 55 s (1 face) to 2.2 min (9 faces) on 16 vCPUs, summing to 4.1 min.", "r²SCAN relaxation in a fixed cell, 2 runs (40 atoms, 36 k-points, cell with vacuum, 4 steps): 3.4 to 5.8 min each on 4 vCPUs (Intel Xeon).", "r²SCAN relaxation in a fixed cell, 4 runs (cell with vacuum): from 59 s (40 atoms, 48 k-points, 4 steps) to 6.7 min (60 atoms, 24 k-points, 5 steps) on 16 vCPUs (Intel Xeon), summing to 11 min.", "r²SCAN single point (40 atoms, 90 k-points, cell with vacuum): 5 s on one H100 GPU.", "r²SCAN single point, 4 runs: from 82 s (20 atoms, 864 k-points) to 4.8 min (40 atoms, 90 k-points, cell with vacuum) on 4 vCPUs, summing to 12 min.", "r²SCAN single point, 4 runs (cell with vacuum): from 1.8 min (40 atoms, 108 k-points) to 2.8 min (60 atoms, 54 k-points) on 16 vCPUs, summing to 8.7 min.", "Together these used 7.7 vCPU-hours and 5 s of an H100.", "These runs were for 6 cuts of its faces together."]}}